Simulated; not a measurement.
{"formula": "Hf2AlBi3", "space_group": "P-4m2", "property": "electric field gradients and quadrupole couplings", "method": {"name": "r²SCAN", "program": "dft", "known_error": "In our tests on 74 crystals, 83 quadrupole couplings of various elements lay typically 10% from the measured ones, and within 25% four times in five, though small ones can be far off."}, "notes": ["The gradients are for atoms at rest. Vzz is the tensor's principal value of largest size. A coupling is the size of eQVzz/h, for the isotope's tabulated quadrupole moment Q (Stone, IAEA, INDC(NDS)-0833, 2021, and for Bi arXiv:2503.19488). A site's number counts its element's sites in the structure's order. The gradients are calculated with harder PAW data than usual, which can change the gradients at elements other than Bi by about a tenth.", "Spin–orbit coupling is left out, which can move the gradients at and beside Hf and Bi. In our tests it moved some heavy elements' by next to nothing, and Bi's in Bi₂Se₃ by over half."], "caution": "Some of these results are doubtful; see the notes after them.", "values": {"sites": {"Hf": {"Vzz_1e21_V_per_m2": 5.23, "asymmetry": 0.31, "isotope": "177Hf", "quadrupole_coupling_size_MHz": 426, "highest_NQR_line_MHz": 90.4}, "Al": {"Vzz_1e21_V_per_m2": -3.79, "asymmetry": 0.0, "isotope": "27Al", "quadrupole_coupling_size_MHz": 13.4, "highest_NQR_line_MHz": 4.03}, "Bi1": {"Vzz_1e21_V_per_m2": -34.5, "asymmetry": 0.0, "Vzz_axis": "along c", "isotope": "209Bi", "quadrupole_coupling_size_MHz": 352, "highest_NQR_line_MHz": 58.7}, "Bi2": {"Vzz_1e21_V_per_m2": 19.1, "asymmetry": 0.43, "Vzz_axis": "along c (towards a neighbouring Hf)", "isotope": "209Bi", "quadrupole_coupling_size_MHz": 195, "highest_NQR_line_MHz": 32.1}}}, "structure": {"cell": {"a": 4.041, "c": 8.866}, "sites": [["Hf", "2g", 0, 0.5, 0.2595], ["Al", "1a", 0, 0, 0], ["Bi", "1b", 0.5, 0.5, 0], ["Bi", "2g", 0, 0.5, 0.6196]], "relaxed_in": "r²SCAN", "starting_structure": "a calculated one from the Alexandria database"}, "ground_state": {"method": "r²SCAN", "program": "dft", "energy_above_hull_meV_per_atom": 77, "magnetic_order": "none"}, "notes_on_the_results": {"notes": ["By Löwdin's projections, Bi1's p orbital along the axis of Vzz holds 1.27 electrons, and the two across it 1.06 each on average; Bi2's p orbital along the axis of Vzz holds 1.11 electrons, and the two across it 1.17 each on average. These counts move charge from anions to cations, so they compare only between sites with like neighbours, and to about 0.03 electron. In our tests such counts followed large changes of a gradient, but not always those of about 10%.", "At Hf and Al, a coarser mesh of k-points may change the gradient by up to a quarter, or by 0.04 × 10²¹ V/m² where it is small."]}, "run_times": {"this_property": ["r²SCAN single point with electric field gradients (6 atoms, 2,700 k-points, 800 eV cutoff): 68 s on 16 vCPUs (Intel Xeon).", "r²SCAN single point with electric field gradients (6 atoms, 1,210 k-points, 800 eV cutoff): 95 s on 4 vCPUs (Intel Xeon).", "r²SCAN single point (6 atoms, 576 k-points): 23 s on 4 vCPUs (Intel Xeon).", "Together these used 26 vCPU-minutes."]}}